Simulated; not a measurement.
{"formula": "Pd4CuAg", "space_group": "P4/mmm", "property": "plasma frequency and Fermi velocity", "method": {"name": "r²SCAN", "program": "The DFT code and BoltzTraP2 26.3.1", "known_error": "In our tests on 28 metals, its plasma frequencies missed the measured ones by 13% in the median and were mostly too high, most of all in the magnets Fe and FeSn, at 1.7 and 2.6 times the measured."}, "notes": ["BoltzTraP2 interpolated the bands from 3750 irreducible k-points. The sums over the Fermi surface are at 300 K, without spin–orbit coupling. The plasma frequency is Drude's, unscreened. All electrons are taken to have one mean free path λ, which isn't calculated. Correlations that make electrons heavier are left out."], "values": {"plasma_frequency_eV": 5.7, "rms_fermi_velocity_1e5_m_per_s": 4.52, "resistivity_times_mean_free_path_1e-16_ohm_m2": 8.71, "lowest_plasma_frequency_eV": 4.85, "highest_plasma_frequency_eV": 6.08, "resistivity_times_mean_free_path_along_best_axis_1e-16_ohm_m2": 7.44, "resistivity_times_mean_free_path_along_worst_axis_1e-16_ohm_m2": 13.2}, "structure": {"cell": {"a": 2.766, "c": 11.545}, "sites": [["Pd", "2g", 0, 0, 0.3208], ["Pd", "2h", 0.5, 0.5, 0.1492], ["Cu", "1a", 0, 0, 0], ["Ag", "1d", 0.5, 0.5, 0.5]], "relaxed_in": "r²SCAN", "starting_structure": "a calculated one from the Alexandria database"}, "ground_state": {"method": "r²SCAN", "program": "dft", "energy_above_hull_meV_per_atom": 7, "magnetic_order": "none"}, "notes_on_the_results": {"notes": ["The plasma frequency is 6.08 eV in the ab plane and 4.85 along c, with a root mean square of 5.70. On their own k-mesh, these sums have 0.90 states per eV and atom at the Fermi level.", "The resistivity times λ is 7.44 × 10⁻¹⁶ Ω m² in the ab plane and 13.2 along c, with a harmonic mean of 8.71."]}, "run_times": {"this_property": ["r²SCAN single point with band energies, 6 runs (6 atoms, 484 k-points): from 16 s (bands at 98 k-points) to 31 s (bands at 320 k-points) on 4 vCPUs (AMD EPYC), summing to 2.4 min.", "r²SCAN single point with band energies, 7 runs (6 atoms, 484 k-points): from 10 s (bands at 546 k-points) to 12 s (bands at 937 k-points) on 16 vCPUs (AMD EPYC), summing to 77 s.", "BoltzTraP2, band interpolation and Boltzmann transport, 4 runs (6 atoms, 13 bands): from 19 s (98 irreducible k-points) to 33 s (1,377 irreducible k-points) on 4 vCPUs (AMD EPYC), summing to 1.7 min.", "BoltzTraP2, band interpolation and Boltzmann transport (6 atoms, 13 bands, 3,750 irreducible k-points): 2.0 min on 32 vCPUs (AMD EPYC).", "Together these used 1.7 vCPU-hours."]}}